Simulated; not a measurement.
{"fragment": "CHCHCHCH", "formula": "C4H4", "face": "Mo(110)", "about": "Part of a network of reactions for the thermal atomic layer deposition of Mo on itself. The slab was cut from the crystal at rev-vdW-DF2's lattice (a = 3.149 Å), and is 6.7 Å thick, with its lowest 50% of atoms held. In rev-vdW-DF2's tests of this slab with Cl, CO and an adatom, a finer k-mesh than the energies' moved an energy of adsorption by up to 0.03 eV (1.5%), a wider cell (where the site was the same) by 0.02 eV (0.8%), and more held layers by 0.02 eV (0.9%), where the percentages are of those energies' mean size. ", "method": "Plane-wave PAW DFT. rev-vdW-DF2 made the structures and vibrations, from starts that learned potentials proposed, and r²SCAN+rVV10, optB88-vdW and RPBE are single points on those structures. optB88-vdW is close kin to rev-vdW-DF2, so their agreement shows little, and RPBE has no dispersion, so it binds large fragments too weakly. A star marks what is adsorbed. Each fragment is alone in its cell on a clean face, where a film that grows is crowded and rough. Energies are electronic, with no zero-point energy unless they say so. The slab is Mo64, with its lowest 32 atoms held, in a cell of 1.12 nm² by 22.5 Å, with a dipole correction. Its k-mesh is 2×2 shifted for structures and 3×3 for energies, which are extrapolated from a Gaussian smearing of 0.2 eV. Each energy had a search for lower electronic states. rev-vdW-DF2's also tested for a magnet, and the other methods have spin only where it found one. Free molecules and solids were relaxed in rev-vdW-DF2 too, in cells and meshes of their own, and each method has one cutoff for them and the slab. Atoms count as bonded within 1.22 times the sum of their covalent radii plus 0.1 Å, and hollows of different stacking aren't told apart. Wavenumbers are with the slab held still, so by the reduced mass the stretch of a bond to one of its atoms is too low, by up to about half where that atom is much the lighter.", "search": "The learned potential PET-MAD relaxed 112 starts, which were made by docking it at random sites. It then tried 64 changes to the lowest. Another learned potential relaxed 144 more starts. DFT relaxed 2 of the proposed structures.", "known_errors": ["Against 9 binding energies of H, O and small molecules on Ru, Rh and Ir, derived from measurements, the mean absolute error was 0.33 eV (29% of the mean size) in rev-vdW-DF2, 0.49 (43%) in r²SCAN+rVV10, 0.33 (29%) in optB88-vdW and 0.29 (25%) in RPBE. In rev-vdW-DF2, all of them were too strong. RPBE's error is mostly that of NH₃ and two alkanes, which it binds too weakly or not at all. In rev-vdW-DF2, 7 differences between them of over 0.2 eV (0.61 on average) were 25% off, and 100% had the right sign. So rev-vdW-DF2 missed our pass mark (0.2 eV and 25%, with differences under 50% off and 85% right in sign). Trends between faces are barely tested. No measured case had a halogen, a precursor or a large ligand, or was on Mo or a compound.", "A random 75 early fragments were searched again, about three times as hard and from another seed. In rev-vdW-DF2 that found a state over 0.1 eV lower (3% of a mean formation energy) in 6 of them, by at most 0.8 eV. The larger ones among them had had about 50 to 65 starts on PET-MAD, where later ones have 112."], "first_starts_that_became_something_else_on_PET-MAD": {"2 C2H2*": 23, "cyclo[CHCHCHCH]*": 4, "CHCHCCH* + H*": 3}, "formation_energy_eV": {"reaction": "4 CH4(g) → CHCHCHCH* + 6 H2(g)", "rev-vdW-DF2": 2.23, "r²SCAN+rVV10": 2.56, "optB88-vdW": 2.37, "RPBE": 3.77, "range": "1.54 eV, 56% of their mean size (0.33 eV without RPBE)", "signs": "agree"}, "in_rev-vdW-DF2": {"bonded": "C to 3 Mo (×2); H to 1 Mo; C to 1 Mo; C to 2 Mo", "bonds_to_the_slab_Å": {"C1–Mo(s)": [2.19, 2.22, 2.31], "H2–Mo(s)": [2.09], "C3–Mo(s)": [2.27], "C5–Mo(s)": [2.42, 2.6], "C7–Mo(s)": [2.19, 2.23, 2.24]}, "own_bonds_Å": {"C1–H2": 1.14, "C1–C3": 1.43, "C3–H4": 1.09, "C3–C5": 1.44, "C5–H6": 1.1, "C5–C7": 1.47, "C7–H8": 1.13}, "bader_charge_e": -1.55, "bader_charges_e": {"C1": -0.65, "H2": -0.01, "C3": -0.14, "H4": 0.05, "C5": -0.18, "H6": 0.04, "C7": -0.69, "H8": 0.02}, "work_function_eV": {"clean": 4.84, "with_it": 4.39}, "d_band_centre_of_the_bonded_atoms_when_clean_eV": -0.21, "largest_move_of_a_slab_atom_Å": 0.2, "wavenumbers_cm-1": "183 233 258 303 370 382 436 478 587 629 689 750 829 924 1028 1079 1138 1213 1318 1352 2542 2653 2985 3036", "poses_and_their_eV_above_it_on_the_structures_mesh": [["C to 3 Mo (×2); H to 1 Mo; C to 1 Mo; C to 2 Mo", 0.0], ["C to 3 Mo (×4)", 0.42]], "structure_Å": "C1 0.00 0.00 1.57; H2 0.03 -1.04 2.05; C3 0.76 0.96 2.31; H4 1.47 0.68 3.09; C5 0.42 2.35 2.11; H6 0.90 3.06 2.79; C7 -0.88 2.66 1.49; H8 -1.57 3.27 2.15; Mo(s) -1.35 0.99 0.11; Mo(s) -0.32 -1.54 0.05; Mo(s) 1.55 1.02 0.18; Mo(s) 0.55 3.57 0.02; Mo(s) -2.21 3.62 0.05"}, "run_times": ["a search for a fragment's poses with the learned potential PET-MAD (72 atoms): 321 s on 16 vCPUs (AMD EPYC).", "relaxations with a learned potential, and not DFT (72 atoms): 16 s on one shared H100.", "rev-vdW-DF2 relaxation of a slab, 3 runs (64 to 72 atoms): 29 to 90 s each on 16 vCPUs (AMD EPYC).", "rev-vdW-DF2 single point on a slab, with a search for lower electronic states, 3 runs (64 to 72 atoms): 19 to 375 s each on 16 vCPUs (AMD EPYC, Intel Xeon).", "r²SCAN+rVV10 single point on a slab, with a search for lower electronic states, 2 runs (64 to 72 atoms): 123 to 178 s each on 16 vCPUs (AMD EPYC).", "optB88-vdW single point on a slab, with a search for lower electronic states, 2 runs (64 to 72 atoms): 37 to 62 s each on 16 vCPUs (AMD EPYC).", "RPBE single point on a slab, with a search for lower electronic states, 2 runs (64 to 72 atoms): 32 to 59 s each on 16 vCPUs (AMD EPYC).", "rev-vdW-DF2 force constants of an adsorbate by finite differences in the DFT code, 2 runs (72 atoms): 375 to 445 s each on 16 vCPUs (AMD EPYC)."]}